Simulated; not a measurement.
{"formula": "MgInGaTe4", "space_group": "I-4", "property": "lattice thermal conductivity", "of": {"temperature_K": 300}, "method": {"name": "the phonons' Boltzmann equation with three-phonon, four-phonon and isotope scattering, and wave-like tunnelling between branches, on forces from r²SCAN+rVV10", "program": "The DFT code, phono3py 4.13 and FourPhonon 1.3, with our own scripts for the force constants", "known_error": "In our test of r²SCAN near 300 K on 44 crystals that are bonded in three dimensions, it lay typically 13% above single crystals' measured values and 50% above polycrystals', and one in ten was off by a factor of 2."}, "notes": ["In and Ga are ordered here on sites with like surroundings, over which a real sample may mix them at random. The conductivity is the ordered model's. Scattering by disorder is left out, so the disordered alloy's may be several times lower, above all where it mixes unlike masses.", "The conductivity is a mean over directions, for the perfect lattice as it is at 0 K, whether or not that survives to this temperature.", "The force constants were fitted to the forces in 206 randomly displaced supercells, with Born charges found by perturbation theory with r²SCAN.", "The strongest bonds set the cubic forces' share, which says little of a loosely held atom.", "The carriers' medians are weighted by the heat that each mode carries, and that of the free path needn't be the product of the other two. These medians follow whichever modes still carry the heat, so more scattering can raise them.", "Branches are counted from the lowest at each wavevector.", "The phonons' mesh has 1,694 wavevectors, and a listed mode's share of the heat is that of all its equivalent wavevectors together. The modes nearest Γ also stand for the longer waves that the mesh misses, so their shares, and those of the lowest frequencies, depend on the mesh.", "Tunnelling between branches is in the conductivity, and is left out of the shares of the heat and of the medians.", "The grains' walls are taken to scatter every phonon.", "Wavevectors q are in the reciprocal axes of the conventional cell.", "The values leave out spin–orbit coupling.", "The remaining notes are on the crystal's structure and ground state.", "The gap in r²SCAN+rVV10 is typically 20 to 30% too narrow, by our tests.", "With spin–orbit coupling a gap in r²SCAN+rVV10 is usually too narrow, so it needn't be nearer the real one than the gap without."], "caution": "Some of these results are doubtful; see the notes after them.", "values": {"conductivity_W_per_m_K": 3.4, "conductivity_by_axis_W_per_m_K": {"a": 3.3, "b": 3.3, "c": 3.5}, "isotopically_pure_conductivity_W_per_m_K": 3.4, "conductivity_in_100_nm_grains_W_per_m_K": 2.0, "frequency_below_which_heat_is_carried_in_100_nm_grains_cm-1": {"50%": 35, "90%": 68}, "percent_of_heat_by_the_lowest_three_branches_in_100_nm_grains": 71, "lattice_thermal_diffusivity_mm2_per_s": 2.8, "isochoric_heat_capacity_MJ_per_m3_K": 1.19, "heat_carriers": {"median_free_path_nm": 69, "median_speed_km_per_s": 1.5, "median_lifetime_ps": 40, "percent_of_heat_capacity_that_carries_half_the_heat": 1.4}, "frequency_below_which_heat_is_carried_cm-1": {"50%": 29, "90%": 62}, "percent_of_heat_by_frequency_cm-1": {"0 to 10": 7, "10 to 20": 20, "20 to 30": 26, "30 to 40": 22, "40 to 50": 8, "50 to 60": 6, "60 to 70": 6, "70 to 80": 2, "over 80": 3}, "percent_of_heat_by_branch": {"1": 32, "2": 29, "3": 21, "4": 3, "5": 3, "6": 4, "7 to 21": 8}, "modes_that_carry_the_most_heat": [{"branch": 3, "at": "q = (1/11, 0, 1/7)", "equivalent_wavevectors": 8, "frequency_cm-1": 20, "speed_km_per_s": 3.1, "lifetime_ps": 66, "percent_of_heat": 2.5}, {"branch": 3, "at": "q = (1/11, 0, 0)", "equivalent_wavevectors": 4, "frequency_cm-1": 14, "speed_km_per_s": 2.9, "lifetime_ps": 120, "percent_of_heat": 2.4}, {"branch": 1, "at": "q = (1/11, 0, 1/7)", "equivalent_wavevectors": 8, "frequency_cm-1": 9, "speed_km_per_s": 1.5, "lifetime_ps": 270, "percent_of_heat": 2.3}, {"branch": 1, "at": "q = (1/11, 0, 0)", "equivalent_wavevectors": 4, "frequency_cm-1": 10, "speed_km_per_s": 2.0, "lifetime_ps": 180, "percent_of_heat": 1.9}, {"branch": 2, "at": "q = (1/11, 0, 1/7)", "equivalent_wavevectors": 8, "frequency_cm-1": 14, "speed_km_per_s": 2.1, "lifetime_ps": 100, "percent_of_heat": 1.9}, {"branch": 2, "at": "q = (1/11, 0, 0)", "equivalent_wavevectors": 4, "frequency_cm-1": 10, "speed_km_per_s": 2.0, "lifetime_ps": 160, "percent_of_heat": 1.7}, {"branch": 3, "at": "q = (1/11, 1/11, 1/7)", "equivalent_wavevectors": 8, "frequency_cm-1": 27, "speed_km_per_s": 3.1, "lifetime_ps": 45, "percent_of_heat": 1.6}, {"branch": 2, "at": "q = (1/11, 1/11, 1/7)", "equivalent_wavevectors": 8, "frequency_cm-1": 13, "speed_km_per_s": 1.8, "lifetime_ps": 120, "percent_of_heat": 1.5}], "heat_capacity_weighted_anharmonic_linewidth_percent_of_frequency": 0.98, "cubic_forces_at_classical_thermal_displacements_percent_of_harmonic": 20, "four_phonon_percent_of_heat_carrying_phonons_scattering": 9, "tunnelling_percent_of_conductivity": 1}, "structure": {"cell": {"a": 6.189, "c": 12.177}, "sites": [["Mg", "2a", 0, 0, 0], ["In", "2c", 0, 0.5, 0.25], ["Ga", "2b", 0, 0, 0.5], ["Te", "8g", 0.2128, 0.2621, 0.6313]], "relaxed_in": "r²SCAN+rVV10", "starting_structure": "a calculated one, made by putting other elements into a structure from the Materials Project or the Crystallography Open Database and relaxing it with the learned potential PET-OMat"}, "ground_state": {"method": "r²SCAN+rVV10", "program": "dft", "energy_above_hull_meV_per_atom": 0, "magnetic_order": "none"}, "notes_on_the_results": {"notes": ["The conductivity would be 10% higher without four-phonon scattering, and unchanged in the relaxation-time approximation.", "Our own correction for the longest sound waves, which phono3py's mesh samples poorly, gives 9% of the conductivity.", "By the fitted force constants, the lowest optical mode at Γ is 54 cm⁻¹, moving the atoms mostly perpendicular to c, with 72% of its kinetic energy on Te and 16% on In; and the lowest mode of the waves that double the cell, at q = (1/2, 1/2, 0), is 30 cm⁻¹, with 63% of its kinetic energy on Te and 27% on In. Under 40 cm⁻¹ the fit can be off by tens of cm⁻¹, and can hide a weak instability. A mode can be low because its atoms are heavy, so these shares needn't show which atom is held most loosely.", "A separate calculation of its harmonic spectrum, by frozen waves, found no imaginary mode at its own wavevectors."]}, "run_times": {"this_property": ["Drawing of randomly displaced supercells: 2 s on 4 vCPUs (AMD EPYC).", "r²SCAN+rVV10 single point, 156 runs: from 5 s (28 atoms, 2×2×2 k-mesh) to 24 s (35 atoms, 9 k-points) on 16 vCPUs, summing to 30 min.", "r²SCAN+rVV10 single point, 54 runs (21 atoms): from 14 s to 24 s (both of those: 12 k-points) on 4 vCPUs (AMD EPYC), summing to 17 min.", "r²SCAN DFPT permittivity and Born charges with their ground state (7 atoms, 75 k-points, 7×7×7 k-mesh for the density and further k-points of its own for the field's response): 74 s on 16 vCPUs (AMD EPYC).", "phono3py and FourPhonon, phonon Boltzmann transport with three-phonon scattering and randomly sampled four-phonon processes, after a fit of force constants to given forces (7 atoms, 1,694 three-phonon q-points): 5.0 min on 16 vCPUs (AMD EPYC).", "Together these used 11 vCPU-hours."]}}